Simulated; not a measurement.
{"formula": "PdH2S4O14", "space_group": "P2_1/c", "property": "lattice thermal conductivity", "of": {"temperature_K": 600}, "method": {"name": "the phonons' Boltzmann equation with three-phonon, four-phonon and isotope scattering but none by spins, and wave-like tunnelling between branches, on forces from r²SCAN+rVV10", "program": "The DFT code, phono3py 4.13 and FourPhonon 1.3, with our own scripts for the force constants", "known_error": "In our tests near 300 K, some in PBEsol, crystals that were too anharmonic for this method or had imaginary modes came out at 0.3 to 4 times the measured value."}, "notes": ["The crystal is taken as perfectly ordered, and any mixing of its elements on one kind of site, as in a solid solution, would usually lower the conductivity, and greatly if their masses differ widely.", "The forces are those of the ferromagnetic state that was calculated, at 0 K. Heat that the spins carry is left out, and so is their scattering of phonons. That scattering would lower the lattice's part, above all where the spins are disordered. In our test at 300 K, MnF₂, MnO and MnTe, and NiO and Fe₂O₃ with a U, came out at 0.7 to 1.4 times their measured conductivities, but Cr₂O₃ at 3.4 times.", "An element's sites are numbered in the order in which the structure lists them.", "Wavevectors q are in the reciprocal axes of the conventional cell.", "The remaining notes are on the crystal's structure and ground state.", "Without a U, the gap in r²SCAN+rVV10 of a compound with moments on an open d shell can be several times too narrow.", "r²SCAN+rVV10 can choose the wrong magnetic order, or give one to a crystal that really has none."], "caution": "Some of these results are doubtful; see the notes after them.", "values": {"conductivity_W_per_m_K": null}, "structure": {"cell": {"a": 9.184, "b": 6.803, "c": 9.066, "beta": 116.98}, "sites": [["Pd", "2a", 0, 0, 0], ["H", "4e", 0.4693, 0.2132, 0.5598], ["S", "4e", 0.2035, 0.6818, 0.8843], ["S", "4e", 0.274, 0.1355, 0.6145], ["O", "4e", 0.0686, 0.6873, 0.7188], ["O", "4e", 0.1457, 0.0033, 0.4651], ["O", "4e", 0.1667, 0.2375, 0.1479], ["O", "4e", 0.208, 0.6475, 0.4822], ["O", "4e", 0.3559, 0.2401, 0.0339], ["O", "4e", 0.3595, 0.6226, 0.898], ["O", "4e", 0.3842, 0.0133, 0.7437]], "relaxed_in": "r²SCAN+rVV10", "starting_structure": "a calculated one from the Materials Project"}, "ground_state": {"method": "r²SCAN+rVV10", "program": "dft", "energy_above_hull_meV_per_atom": 0, "magnetic_order": "ferromagnetic", "kind_of_order_is_decided_in_this_method": false}, "notes_on_the_results": {"notes": ["The conductivity isn't settled, since the calculation gives its phonons a mean width of 16.7% of their frequencies, counting none as over 100%, which is too wide for the method, whose limit is 8%. That width may be the method's error, since the crystal has stiff bonds, with phonons up to 3104 cm⁻¹, and where such bonds swing, as in a molecular ion, this method can overstate four-phonon scattering. Without four-phonon scattering, whose calculated rates are unsure once they are so high, the mean width would be 3.8%. The fitted force constants give no imaginary phonon.", "Much of the heat would pass by tunnelling between modes, which this method overestimates in a crystal of weakly bound layers, chains or molecules. The solution itself came to 0.95 W/(m K), as a mean over directions. That and the figures below may be far off, and count as no values. In our tests, crystals that were too anharmonic mostly came out at 0.4 to 0.9 times their measured conductivities, but CuI at 4 times. The force constants were fitted to the forces in 70 randomly displaced supercells, with Born charges found by perturbation theory with PBEsol+U, on the crystal as relaxed in that, with a U of 3.5 eV on Pd.", "By direction, the solution came to 1.20 W/(m K) along a, 0.89 along b and 0.80 along c, and its principal values are 0.76, 0.89 and 1.21. The lowest lies 10° from the normal to a and b. The lowest isn't settled, since much of it is tunnelling between modes, which this method overestimates across weakly bound layers or chains.", "The heat capacity is 2.78 MJ/(m³ K). In displacements as large as classical thermal motion's, the cubic forces are 19% of the harmonic ones. The strongest bonds set that figure, which says little of a loosely held atom. Over all the modes, most of which carry little heat, the phonons' widths are on average 16.7% of their frequencies, and would be 3.8% without four-phonon scattering. Four-phonon collisions make 48% of the scattering of those that carry the heat.", "Half of the heat is carried by phonons below 35 cm⁻¹, and nine tenths below 239, in a spectrum that reaches 3104 and whose widest gap runs from 1412 to 2923. Half is carried by free paths of over 3.7 nm, in modes that hold 0.33% of the heat capacity. Half is carried by phonons that are faster than 2.2 km/s, and half by those that live longer than 1.8 ps. These medians follow whichever modes still carry the heat, so more scattering can raise them.", "By frequency, in steps of 100 cm⁻¹ from zero, the shares of the heat are 82, 5, 3, 1, 0 and 3%, with 5% above 600. By branch, counted from the lowest at each wavevector, the first 6 carry 21, 27, 25, 2, 1 and 1%, and the other 120 together 23%.", "These are the 8 modes with the largest shares of the heat on this mesh of 125 wavevectors, each with its number of equivalent wavevectors, its frequency, speed and lifetime, and their joint share: branch 3 at q = (0, 0, 1/5), ×2, 25 cm⁻¹, 3.0 km/s, 5.7 ps, 5.5%; branch 3 at q = (1/5, 0, 0), ×2, 35 cm⁻¹, 4.2 km/s, 2.9 ps, 5.3%; branch 1 at q = (0, 0, 1/5), ×2, 14 cm⁻¹, 2.4 km/s, 8.8 ps, 5.2%; branch 2 at q = (1/5, 1/5, −1/5), ×4, 32 cm⁻¹, 2.4 km/s, 3.1 ps, 3.8%; branch 3 at q = (1/5, 0, −1/5), ×2, 33 cm⁻¹, 3.8 km/s, 2.5 ps, 3.7%; branch 2 at q = (0, 1/5, 0), ×2, 24 cm⁻¹, 2.2 km/s, 5.1 ps, 3.7%; branch 2 at q = (0, 1/5, 1/5), ×4, 27 cm⁻¹, 2.0 km/s, 3.5 ps, 3.0%; branch 2 at q = (1/5, 0, −1/5), ×2, 20 cm⁻¹, 2.3 km/s, 5.3 ps, 2.9%. The modes nearest Γ also stand for the longer waves that the mesh misses, so their shares, and those of the lowest frequencies, depend on the mesh. The four-phonon rates are sampled at random, so the lifetime and share of a mode that is scattered mostly that way can be far off.", "It would be 32% higher without four-phonon scattering, the same with one isotope of each element, and the same by relaxation times. Tunnelling between modes gives 79% of it, or 0.75 W/(m K), which is left out of the shares of the heat above. Our own correction for the longest sound waves, which phono3py's mesh samples poorly, gives 4% of the conductivity. In grains of 100 nm, whose walls scatter every phonon, it is 0.94 W/(m K), or 99% as much. That includes 0.75 W/(m K) of tunnelling, which was calculated again with the walls' scattering added to the modes' widths. Of the heat in those grains, tunnelling aside, half is carried below 35 cm⁻¹ and nine tenths below 251, and the lowest three branches carry 71%. Tunnelling isn't calculated again for the mean values without four-phonon scattering and with one isotope of each element, but is held at 0.75 W/(m K).", "By the fitted force constants, the lowest optical mode at Γ is 54 cm⁻¹, moving the atoms mostly along a, with 49% of its kinetic energy on O (16% on O7 and 11% on O6), 34% on Pd and 16% on S (12% on S2); and the lowest mode of the waves that double the cell, at q = (1/2, 0, 0), is 26 cm⁻¹, moving the atoms mostly along c, with 46% of its kinetic energy on O, 29% on Pd and 25% on S (16% on S1). Under 40 cm⁻¹ the fit can be off by tens of cm⁻¹, and can hide a weak instability. A mode can be low because its atoms are heavy, so these shares needn't show which atom is held most loosely.", "At 600 K its phonons are strongly damped. Heat then also shifts their frequencies, which is left out, and can change the value by a third or more. The widths and the four-phonon share may be too high, and the conductivity too low, since the crystal has stiff bonds, with phonons up to 3104 cm⁻¹, and where such bonds swing, as in a molecular ion, this method can overstate four-phonon scattering. Hydrogen's zero-point motion is large, and its effect on the force constants is left out. In our test, r²SCAN gave LiH 1.5 times its measured conductivity, and NaH 3 times a pressed pellet's.", "A separate calculation of its harmonic spectrum, by frozen waves, found no imaginary mode at its own wavevectors.", "The remaining notes are on the crystal's structure and ground state.", "The magnetic order is undecided, since the lowest states are too close to rank with confidence."]}, "run_times": {"this_property": ["Drawing of randomly displaced supercells: 5 s on 4 vCPUs (AMD EPYC).", "r²SCAN+rVV10 single point, 74 runs (spin-polarised): from 20 s (126 atoms, 4 k-points) to 3.0 min (210 atoms, 12 k-points) on 16 vCPUs, summing to 58 min.", "PBEsol+U single point (42 atoms, 24 k-points, spin-polarised): 7 s on 16 vCPUs (AMD EPYC).", "PBEsol+U relaxation, 2 runs (42 atoms, spin-polarised): 32 s (72 k-points, 2 steps) and 47 s (24 k-points, 14 steps) on 16 vCPUs (AMD EPYC).", "PBEsol+U single point with band energies, 2 runs (42 atoms, 72 k-points, spin-polarised): 28 s (bands at 23 k-points) and 75 s (bands at 54 k-points) on 16 vCPUs (AMD EPYC).", "PBEsol+U DFPT permittivity and Born charges with their ground state (42 atoms, 36 k-points, further k-points of its own for the field's response, spin-polarised): 84 s on 16 vCPUs (AMD EPYC).", "phono3py and FourPhonon, phonon Boltzmann transport with three-phonon scattering and randomly sampled four-phonon processes, after a fit of force constants to given forces (42 atoms, 125 three-phonon q-points): 14 min on 16 vCPUs (Intel Xeon).", "Together these used 21 vCPU-hours."]}}